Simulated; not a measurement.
{"formula": "La2Co3As4", "space_group": "P-4m2", "property": "Bader charges", "method": {"name": "r²SCAN, with Bader's analysis of the density", "program": "our DFT code", "known_error": "In our tests on over 100 crystals, our DFT code's and VASP's mean charges of an element differed by 0.01 e in the median, and by about 0.3 e at most, in perchlorates, where our DFT code's match a calculation with all the electrons."}, "notes": ["Sites are numbered by element in the order of the structure's list, and are given only where an element's atoms differ by 0.05 e or more.", "A Bader charge is not an oxidation state: in a salt it's usually smaller, and in an alloy it also counts how the atoms share the space.", "Our own script averages the atoms' charges, and gives any maximum of the density on a bond between two like atoms of a non-metal or metalloid to those atoms.", "Electrons between the atoms, as in an electride, count as an atom's unless the density has a maximum there.", "The remaining notes are on the crystal's structure and ground state.", "r²SCAN puts the magnetic metals Cr, Fe and Co too low in energy beside many of their compounds, so one that has been made can seem unstable, most of all where that element is among its competing phases.", "r²SCAN can give a metal moments that are too large, or that the real one lacks, and can choose the wrong order."], "caution": "The crystal's structure or ground state is in some doubt; see the notes after the results.", "structure": {"cell": {"a": 4.118, "c": 9.863}, "sites": [["La", "2g", 0, 0.5, 0.2615], ["Co", "1a", 0, 0, 0], ["Co", "1b", 0.5, 0.5, 0], ["Co", "1c", 0.5, 0.5, 0.5], ["As", "2g", 0, 0.5, 0.6056], ["As", "2g", 0, 0.5, 0.8872]], "relaxed_in": "r²SCAN", "starting_structure": "a calculated one, made by putting other elements into a structure from the Materials Project or the Crystallography Open Database and relaxing it with the learned potential PET-OMat"}, "values": {"mean_charges_e": {"La": 1.56, "Co": -0.04, "As": -0.75}, "charges_of_unlike_sites_e": {"Co1": 0.0, "Co2": 0.0, "Co3": -0.13, "As1": -0.79, "As2": -0.71}, "mean_basin_volumes_Å3": {"La": 21.0, "Co": 13.0, "As": 21.5}}, "ground_state": {"method": "r²SCAN", "program": "our DFT code", "energy_above_hull_meV_per_atom": 93, "magnetic_order": "ferrimagnetic", "kind_of_order_is_decided_in_this_method": false}, "notes_on_the_results": {"notes": ["The remaining notes are on the crystal's structure and ground state.", "The magnetic order is undecided, since the lowest states are too close to rank with confidence."]}, "run_times": {"this_property": ["Our DFT code, r²SCAN single point with Bader charges (9 atoms, 576 k-points, spin-polarised): 2.4 min on 4 vCPUs (AMD EPYC)."]}}